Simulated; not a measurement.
{"material": "Al0.67Sc0.33N with La on 8.33% of the cation sites, as a (0001) film at -1% biaxial strain", "series": ["Wurtzites with 4 La on cation sites, in a cell of 48 formula units, as a film at -1% strain: the host changes", "Al0.67Sc0.33N with 4 X on cation sites, in a cell of 48 formula units, as a film at -1% strain: the element X changes", "Al0.67Sc0.33N with 4 La on cation sites, in a cell of 48 formula units, as a film: the strain changes", "Al0.67Sc0.33N with n La on cation sites, in a cell of 48 formula units, as a film at -1% strain: the number n changes"], "method": "Plane-wave PAW DFT in our DFT code, with static nuclei, in a neutral periodic cell of 48 formula units, Al28Sc16La4N48. Structures were searched with the learned potential PET-MAD, which also proposed the steps, and relaxed on r²SCAN+rVV10's forces at the k-point (¼, ¼, ¼). Values in r²SCAN, PBEsol and LDA are each relaxed again in that functional, on its own lattice, and HSE06's are single points on the r²SCAN+rVV10 structures. Energies, gaps and charges are taken on four k-points that include Γ, after a search for lower electronic states, which also tries spin in the main method, and in the others if the gap is narrow. A gap is between the last filled and the first empty level there, a defect's included. The smooth cutoff is centred at 570 eV, or 510 eV in HSE06. The film is a bulk cell with no surfaces, whose plane is held at this strain from the same composition's stress-free wurtzite phase (positive is tensile). Its height is free. The cations are in one fixed quasi-random arrangement. Coordinations are Hoppe's effective ones, with their weighted bond lengths. The dopants' and vacancies' sites aren't searched again in the reversed state, so it can differ in energy. Uniform reversal is a climbing elastic band on which the columns of atoms along c are held in step. The atoms are otherwise free. A barrier is its top over the starting state. That top wasn't tested for a second unstable direction, so a lower way may lie beside it. The polarisation is half the charge that a reversal moves along c, by Berry phases. Those phases, and the images' and the reversed state's energies, are at (¼, ¼, ¼). The steepest slope is the field along c at which the band's own path would run downhill throughout. Nothing is relaxed in a field, so it only estimates the intrinsic coercive field. Real films switch by nuclei and moving walls, at lower fields. The free path holds no atoms, and its barrier depends on the cell's size. It was searched with PET-MAD, on which its way between the saddles rests. The other methods have only the saddle that is highest in the main one.", "known_errors": ["The checks against measurements give mean differences, for r²SCAN+rVV10 unless another method is named. Our marks were set beforehand. A value's is in brackets, and changes between compositions or stresses have to be within 50% of their size, with 80% going the right way.", "The polarisation, against the remanent one of AlScN, AlBN, AlYN, AlGdN, GaScN and ZnMgO films: 7% off on 15 values (mark 10%); the changes are 37% off; 6 of 6 go the right way. This met our marks.", "The steepest slope of a uniform reversal's energy against its polarisation, in stress-free cells, against alloy films' coercive fields: 4.0 times as large on 9 values (mark 50%). This missed our marks. In clamped AlScN it's 6 times. Films switch by nuclei and moving walls.", "That slope's relative changes, against those of coercive fields: the changes are 39% off; 12 of 14 go the right way. This met our marks.", "Barriers have no measured values. Other dopants weren't checked, nor the effects of vacancies.", "VASP's r²SCAN+rVV10 differs by 1% on 6 barriers (of 228 meV per formula unit on average).", "In undoped crystals, on 24 barriers (of 409 meV per formula unit on average), the differences from the RPA are 3% for r²SCAN+rVV10, 4% for r²SCAN, 8% for PBEsol, 4% for LDA and 2% for HSE06.", "The free path is searched twice, the second time harder, and the lower sound one is kept. ", "Our DFT code warns that the Berry phases' mesh is coarse, but 2×2×4 k-points changed 7 polarisations by 0.2% at most.", "Another quasi-random arrangement of the dopants changed 12 uniform barriers by 4% on average, and 19 meV per formula unit at most."], "starting_state": {"r²SCAN+rVV10": {"a_A": 3.296, "c_A": 5.155, "c_over_a": 1.564, "mean_u": 0.3914, "least_and_most_buckling_of_a_column_A": [0.23, 0.72], "volume_per_cation_site_A3": 24.25, "by_element": {"Al": {"coordination": 4.0, "bond_A": 1.911, "bader_charge_e": 2.49}, "Sc": {"coordination": 4.0, "bond_A": 2.087, "bader_charge_e": 1.87}, "La": {"coordination": 4.0, "bond_A": 2.33, "bader_charge_e": 1.79}, "N": {"coordination": 3.6, "bond_A": 1.963, "bader_charge_e": -2.22}}, "mean_stress_in_the_plane_GPa": -2.7}, "gap_eV": {"r²SCAN+rVV10": 3.01, "HSE06": 3.84}}, "uniform_reversal": {"by the layered hexagonal structure": {"motion": "Each buckled layer flattens, and buckles the other way.", "barrier_meV_per_formula_unit": {"r²SCAN+rVV10": 368.4, "r²SCAN": 374.8, "PBEsol": 318.9, "LDA": 318.5, "HSE06": 367.2}, "polarisation_uC_per_cm2": {"r²SCAN+rVV10": 110.3, "r²SCAN": 110.5, "PBEsol": 108.9, "LDA": 109.9}, "steepest_slope_as_a_field_there_and_back_MV_per_cm": {"r²SCAN+rVV10": [33.8, 31.0], "r²SCAN": [33.2, 32.0], "PBEsol": [33.2, 29.7], "LDA": [40.5, 36.9]}, "reversed_state's_energy_meV_per_formula_unit": {"r²SCAN+rVV10": 11.8, "r²SCAN": 11.0, "PBEsol": 11.1, "LDA": 12.6}, "r²SCAN+rVV10": {"anions'_mean_travel_against_the_cations_A": 1.128, "effective_charge_of_an_anion_over_that_travel_e": -2.96, "images": {"charge_switched_uC_per_cm2": [0.0, 0.1, 0.6, 2.8, 17.3, 53.3, 111.2, 169.7, 206.9, 217.4, 219.6, 220.4, 220.6], "energy_meV_per_formula_unit": [0.0, 0.2, 2.7, 12.8, 81.3, 239.9, 368.3, 236.2, 71.5, 26.3, 16.4, 12.9, 11.8], "largest_force_left_eV_per_A": 0.08}}, "top": {"r²SCAN+rVV10": {"a_A": 3.296, "c_A": 4.73, "c_over_a": 1.435, "mean_u": 0.5013, "least_and_most_buckling_of_a_column_A": [-0.02, 0.01], "volume_per_cation_site_A3": 22.25, "by_element": {"Al": {"coordination": 3.4, "bond_A": 1.849, "bader_charge_e": 2.5}, "Sc": {"coordination": 4.0, "bond_A": 2.044, "bader_charge_e": 1.85}, "La": {"coordination": 4.2, "bond_A": 2.289, "bader_charge_e": 1.73}, "N": {"coordination": 3.2, "bond_A": 1.909, "bader_charge_e": -2.22}}, "mean_stress_in_the_plane_GPa": -25.5}, "gap_eV": {"r²SCAN+rVV10": 1.53, "HSE06": 2.17}}}}, "lowest_free_path_found": {"search": "PET-MAD relaxed 10 paths, towards 1 reversed state. The one that was kept, by its r²SCAN+rVV10 top, began as the route by the layered hexagonal structure, taken by single columns. It has 19 high summits in PET-MAD, of which r²SCAN+rVV10 refined 1.", "barrier_meV_per_formula_unit": {"r²SCAN+rVV10": 61.5, "r²SCAN": 57.4, "PBEsol": 59.5, "LDA": 62.9, "HSE06": 56.7}, "r²SCAN+rVV10": {"barrier_eV_per_cell": 2.95, "barrier_over_the_lowest_uniform_one": 0.17, "columns_at_the_top": {"under a fifth of the way": 9, "on their way": 1, "over four fifths of the way": 14}}, "top": {"r²SCAN+rVV10": {"a_A": 3.296, "c_A": 5.259, "c_over_a": 1.596, "mean_u": 0.5208, "least_and_most_buckling_of_a_column_A": [-0.76, 0.79], "volume_per_cation_site_A3": 24.74, "by_element": {"Al": {"coordination": 3.9, "bond_A": 1.906, "bader_charge_e": 2.49}, "Sc": {"coordination": 4.0, "bond_A": 2.087, "bader_charge_e": 1.87}, "La": {"coordination": 4.1, "bond_A": 2.347, "bader_charge_e": 1.79}, "N": {"coordination": 3.5, "bond_A": 1.96, "bader_charge_e": -2.22}}, "mean_stress_in_the_plane_GPa": -2.4}, "gap_eV": {"r²SCAN+rVV10": 2.72, "HSE06": 3.57}}}, "changes": {"from": "Al0.67Sc0.33N with La on 8.33% of the cation sites, as a (0001) film at 0% biaxial strain", "the barrier to uniform reversal by the layered hexagonal structure, in meV per formula unit": {"r²SCAN+rVV10": 61.1, "r²SCAN": 62.6, "PBEsol": 55.4, "LDA": 51.1, "HSE06": 64.2, "methods_agree_on_the_sign": "yes"}, "the barrier on the lowest free path found, in meV per formula unit": {"r²SCAN+rVV10": 1.2, "r²SCAN": 0.4, "PBEsol": 1.3, "LDA": 1.9, "HSE06": 0.6, "methods_agree_on_the_sign": "too close to tell"}, "the polarisation that reverses by the layered hexagonal structure, in μC/cm²": {"r²SCAN+rVV10": 5.9, "r²SCAN": 5.7, "PBEsol": 6.3, "LDA": 6.6, "methods_agree_on_the_sign": "yes"}}, "r²SCAN+rVV10_structure_at_the_top_by_the_layered_hexagonal_structure": {"cell_A": [[9.888, 0.0, 0.0], [0.0, 11.418, 0.0], [0.0, 0.0, 9.459]], "fractional_positions": {"Al": "0.0093 0.0119 0.9725; 0.1641 0.2462 0.9825; 0.0055 0.1543 0.2516; 0.9999 0.9963 0.4698; 0.1624 0.2436 0.4665; 0.0000 0.1455 0.6938; 0.1792 0.9301 0.2359; 0.9650 0.4984 0.4580; 0.0041 0.6785 0.7173; 0.1699 0.9180 0.7069; 0.3406 0.1730 0.2254; 0.4831 0.4074 0.2342; 0.5131 0.2457 0.4728; 0.3132 0.4937 0.9753; 0.5037 0.7599 0.9699; 0.5013 0.9259 0.2396; 0.5191 0.7595 0.4744; 0.5046 0.9241 0.7062; 0.8443 0.2282 0.9996; 0.6675 0.1565 0.2145; 0.6735 0.0015 0.4657; 0.8291 0.2381 0.4530; 0.6789 0.1470 0.7393; 0.8396 0.9321 0.2309; 0.6454 0.5096 0.4653; 0.8452 0.7589 0.4842; 0.6811 0.6886 0.7011; 0.8374 0.9273 0.7081", "Sc": "0.1440 0.4017 0.2287; 0.9754 0.4944 0.9914; 0.1967 0.7549 0.9519; 0.1847 0.7497 0.4853; 0.3238 0.0055 0.9753; 0.5107 0.2472 0.9766; 0.3393 0.0100 0.4705; 0.3408 0.1676 0.7229; 0.4775 0.4108 0.7078; 0.3689 0.6621 0.2268; 0.3162 0.4888 0.4674; 0.3708 0.6582 0.7129; 0.6669 0.9808 0.9815; 0.7965 0.3981 0.2272; 0.8601 0.7698 0.9530; 0.6838 0.6814 0.2407", "La": "0.1076 0.4084 0.7252; 0.0303 0.6804 0.2249; 0.7783 0.3976 0.7265; 0.6429 0.5246 0.9706", "N": "0.0096 0.9958 0.2394; 0.1695 0.2284 0.2460; 0.9971 0.1600 0.4656; 0.1225 0.4073 0.4626; 0.0060 0.9896 0.7031; 0.1556 0.2208 0.7043; 0.0099 0.1673 0.9806; 0.1568 0.4072 0.9935; 0.9634 0.4905 0.2178; 0.2247 0.7789 0.2211; 0.9986 0.6607 0.4859; 0.1631 0.9230 0.4730; 0.9304 0.5350 0.7301; 0.1780 0.7535 0.7155; 0.0269 0.6644 0.9564; 0.1530 0.9215 0.9695; 0.3414 0.0133 0.2313; 0.5081 0.2474 0.2198; 0.3406 0.1878 0.4791; 0.5008 0.4048 0.4744; 0.3364 0.9912 0.7178; 0.5332 0.2404 0.7323; 0.3256 0.1795 0.9718; 0.4642 0.4122 0.9721; 0.3214 0.4842 0.2397; 0.5192 0.7714 0.2447; 0.3656 0.6635 0.4736; 0.5145 0.9217 0.4695; 0.3044 0.4923 0.7065; 0.5248 0.7708 0.6983; 0.3712 0.6486 0.9690; 0.4817 0.9102 0.9768; 0.6682 0.9975 0.2253; 0.8377 0.2224 0.2372; 0.6670 0.1603 0.4631; 0.8071 0.4084 0.4621; 0.6691 0.9924 0.7231; 0.8410 0.2114 0.7171; 0.6839 0.1544 0.9910; 0.8153 0.3842 0.9957; 0.6268 0.5074 0.2384; 0.8451 0.7779 0.2244; 0.6854 0.6744 0.4712; 0.8348 0.9217 0.4726; 0.6051 0.5429 0.6988; 0.8454 0.7679 0.7127; 0.6743 0.7179 0.9684; 0.8556 0.9383 0.9707"}}, "run_times": ["one route's r²SCAN+rVV10 relaxations and elastic bands in our DFT code, with starts and steps from PET-MAD (96 atoms): 1,454 s on 8 vCPUs (Intel Xeon).", "a search for paths with PET-MAD, and its r²SCAN+rVV10 saddles in our DFT code, 2 runs (96 atoms): 2,393 to 4,817 s each on 16 vCPUs (AMD EPYC).", "r²SCAN+rVV10 single points in our DFT code, with a search for lower electronic states and Bader charges (96 atoms): 900 s on 8 vCPUs (Intel Xeon).", "the phases, bands and saddle relaxed again in r²SCAN, in our DFT code, with steps from PET-MAD (96 atoms): 871 s on 8 vCPUs (AMD EPYC).", "r²SCAN single points in our DFT code, with a search for lower electronic states (96 atoms): 211 s on 8 vCPUs (Intel Xeon).", "the phases, bands and saddle relaxed again in PBEsol, in our DFT code, with steps from PET-MAD (96 atoms): 740 s on 8 vCPUs (AMD EPYC).", "PBEsol single points in our DFT code, with a search for lower electronic states (96 atoms): 58 s on 8 vCPUs (AMD EPYC).", "the phases, bands and saddle relaxed again in LDA, in our DFT code, with steps from PET-MAD (96 atoms): 1,973 s on 8 vCPUs (Intel Xeon).", "LDA single points in our DFT code, with a search for lower electronic states (96 atoms): 209 s on 8 vCPUs (Intel Xeon).", "HSE06 single points in our DFT code, with a search for lower electronic states (96 atoms): 62 s on one H100.", "r²SCAN+rVV10 single points in our DFT code, with a search for lower electronic states and Berry phases (96 atoms): 559 s on 8 vCPUs (Intel Xeon).", "r²SCAN single points in our DFT code, with a search for lower electronic states and Berry phases (96 atoms): 849 s on 8 vCPUs (Intel Xeon).", "PBEsol single points in our DFT code, with a search for lower electronic states and Berry phases (96 atoms): 152 s on 8 vCPUs (AMD EPYC).", "LDA single points in our DFT code, with a search for lower electronic states and Berry phases (96 atoms): 180 s on 8 vCPUs (AMD EPYC)."]}